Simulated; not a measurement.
{"formula": "GaSeBr7", "space_group": "Pc", "property": "orbital make-up of the electronic states", "method": {"name": "r²SCAN+rVV10, with Löwdin's projections of the states", "program": "our DFT code", "known_error": "In our tests on 61 crystals, our DFT code and VASP agreed within 0.05 eV on a centre and 1 point on a share nine times in ten, but another choice of orbitals often changes a share by 10 to 60% of itself, and typically moves a centre by 0.1 eV, or by 0.3 for an early metal's d and 0.7 for a metal's p."}, "notes": ["Our DFT code projects the states on free atoms' orbitals, made orthogonal by Löwdin's method, and our own script averages over energy, so counts and shares are approximate.", "A shell's centre is the mean energy of the middle 80% of its filled states, over all its element's atoms, and its marks are the means around their 10% and 90% points. Its count includes its share of the bonds, so a formally empty shell has one too.", "Energies are from the valence-band top, and states are counted down to −17 eV. A shell may have gaps between its marks, so its centre is a mean and needn't be a level. Weight in a distant band can pull a mark far out, and the centre too.", "The shares of the highest filled and the lowest empty state are means over any states that are degenerate with them. Those within 0.3 eV can differ, since a flatter band nearby can outweigh that state.", "The rest of the states lies in shells that aren't named, such as most elements' outer s, or in no orbital, as between the atoms.", "These states are calculated without spin–orbit coupling, which would split Br 4p and Se 4p.", "The remaining notes are on the crystal's structure and ground state.", "In a crystal of molecules, the gap in r²SCAN+rVV10 was typically 35 to 45% narrower than by G₀W₀ in our tests."], "structure": {"cell": {"a": 6.513, "b": 6.442, "c": 14.593, "beta": 100.97}, "sites": [["Ga", "2a", 0, 0.0073, 0], ["Se", "2a", 0.2766, 0.4235, 0.163], ["Br", "2a", 0.1247, 0.3731, 0.7649], ["Br", "2a", 0.3389, 0.1273, 1.0004], ["Br", "2a", 0.4743, 0.1945, 0.2706], ["Br", "2a", 0.5469, 0.3615, 0.6341], ["Br", "2a", 0.7782, 0.153, 0.8708], ["Br", "2a", 0.9017, 0.1255, 0.138], ["Br", "2a", 0.9716, 0.3525, 0.49]], "relaxed_in": "r²SCAN+rVV10", "starting_structure": "a measured one from the Crystallography Open Database"}, "values": {"filled_shells": {"Ga 4s": {"electrons_per_atom": 1.0, "centre_eV": -7.0, "lower_mark_eV": -14.2, "upper_mark_eV": -5.0}, "Ga 4p": {"electrons_per_atom": 1.6, "centre_eV": null, "lower_mark_eV": null, "upper_mark_eV": -1.7}, "Se 4p": {"electrons_per_atom": 3.3, "centre_eV": null, "lower_mark_eV": null, "upper_mark_eV": -2.7}, "Br 4p": {"electrons_per_atom": 5.2, "centre_eV": -1.4, "lower_mark_eV": -4.2, "upper_mark_eV": -0.3}}, "shares_within_0.3_eV_of_the_valence_band_top_percent": {"Br 4p": 96, "Se 4p": 2, "the rest": 2}, "shares_within_0.3_eV_of_the_conduction_band_bottom_percent": {"Br 4p": 55, "Se 4p": 36, "Ga 4p": 1, "the rest": 8}, "shares_of_the_highest_filled_state_percent": {"Br 4p": 97, "Se 4p": 1, "the rest": 2}, "shares_of_the_lowest_empty_state_percent": {"Br 4p": 53, "Se 4p": 37, "Ga 4p": 1, "the rest": 9}}, "ground_state": {"method": "r²SCAN+rVV10", "program": "our DFT code", "energy_above_hull_meV_per_atom": 0, "magnetic_order": "none"}, "notes_on_the_results": {"notes": ["Part of Ga 4p lies far down, among the s bands, which pull its lower mark down to −14.1 eV, and can pull its centre too, which comes out at −6.07 eV, so neither is given as a value.", "Part of Se 4p lies far down, among the s bands, which pull its lower mark down to −11.1 eV, and can pull its centre too, which comes out at −5.01 eV, so neither is given as a value."]}, "run_times": {"this_property": ["Our DFT code, r²SCAN+rVV10 single point with density of states (18 atoms, 48 k-points, 324-point k-mesh for the density of states): 1.8 min on 16 vCPUs (Intel Xeon)."]}}